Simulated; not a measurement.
{"formula": "LaY2Ni2", "space_group": "C2/c", "property": "relaxed structure and formation energy", "method": {"name": "r²SCAN", "program": "dft", "known_error": "On alloys and other crystals with few anions or none in our tests, it missed measured formation enthalpies by 0.05 eV per atom and volumes by 1.5% on average. Its competing phases and elements may have used any of our builds. Put on one zero, their energies agreed within 0.13 meV per atom in nine of ten, but about one magnetic run in fifty ended in another state."}, "notes": ["A learned potential took the relaxation's first steps, and DFT finished it. No distortion of lower symmetry was looked for, except any that an order of spins or orbitals brings, so the crystal may be unstable against one.", "The hull is built from a list of measured and predicted phases of these elements, in the same method. Most of those were relaxed by a learned potential and then loosely by DFT, which in a few left the potential's cell as it was.", "In our tests the cohesive energies of 22 transition metals missed by 0.4 eV per atom on average, and a compound carries its elements' errors in proportion.", "The states at the Fermi level are averaged over about 0.1 eV.", "The formation energy is relative to double hcp La, hcp Y (ferromagnetic in r²SCAN, unlike the real metal; the moments lower that metal by about 40 meV per Y atom) and ferromagnetic fcc Ni.", "Our list of phases has no other structure of this formula, so none was compared."], "values": {"formation_energy_eV_per_atom": -0.238, "energy_above_hull_meV_per_atom": 62, "cohesive_energy_eV_per_atom": 4.53, "band_gap_eV": 0.0, "states_at_fermi_level_per_eV_per_atom": 0.75, "unenhanced_sommerfeld_coefficient_mJ_per_K2_per_mol_of_atoms": 1.78, "density_g_per_cm3": 5.99, "volume_Å3_per_atom": 24.07, "magnetic_order": "none", "dimensions_of_bonding": 3, "is_polar": false, "nearest_neighbours_Å": {"Ni–Ni": 2.53, "Y–Ni": 2.73, "La–Ni": 2.74}, "neighbours": {"La": "4 Ni (2 at 2.74 and 2 at 2.80 Å), 8 Y at 3.52 to 3.84 Å and 2 La at 3.69 Å", "Y": "5 Ni at 2.73 to 3.16 Å, 4 La at 3.52 to 3.84 Å and 5 Y (2 at 3.67, 1 at 3.69 and 2 at 3.76 Å)", "Ni": "1 Ni at 2.53 Å, 5 Y at 2.73 to 3.16 Å and 2 La at 2.74 and 2.80 Å"}, "lowest_mixture_of_other_formulas": [{"formula": "YNi", "space_group": "Pnma", "share_of_atoms": 0.8, "formation_energy_eV_per_atom": -0.374, "structure_is_from": "the Materials Project"}, {"formula": "La", "share_of_atoms": 0.2}], "energy_above_that_mixture_meV_per_atom": 62}, "structure": {"cell": {"a": 11.623, "b": 5.866, "c": 7.18, "beta": 100.35}, "sites": [["La", "4e", 0, 0.0711, 0.25], ["Y", "8f", 0.1646, 0.4038, 0.6537], ["Ni", "8f", 0.1715, 0.1089, 0.0232]], "relaxed_in": "r²SCAN", "before_relaxation": {"source": "a calculated one from the Alexandria database", "space_group": "C2/c", "cell": {"a": 11.723, "b": 5.838, "c": 7.215, "beta": 100.2}, "sites": [["La", "4e", 0, 0.0887, 0.25], ["Y", "8f", 0.1651, 0.3958, 0.6559], ["Ni", "8f", 0.169, 0.116, 0.0187]]}}, "notes_on_the_results": {"notes": ["No lower state came from starting with parallel or opposed spins."]}, "run_times": {"relaxation_and_ground_state": ["The learned potential PET-OMat, first guess at the structure, which DFT may not use (10 atoms): 9 s on 4 vCPUs (AMD EPYC).", "r²SCAN single point, 2 runs (10 atoms): 13 s (144 k-points, light settings) and 28 s (48 k-points, spin-polarised) on 4 vCPUs (AMD EPYC).", "r²SCAN single point, 9 runs: from 11 s (10 atoms, 144 k-points, spin-polarised, light settings) to 24 s (20 atoms, 72 k-points, spin-polarised, light settings) on 16 vCPUs (AMD EPYC), summing to 2.5 min.", "r²SCAN relaxation (10 atoms, 180 k-points, 7 steps): 19 s on 16 vCPUs (AMD EPYC).", "r²SCAN single point with band energies (10 atoms, 240 k-points, bands at 283 k-points): 18 s on 16 vCPUs (AMD EPYC).", "Together these used 53 vCPU-minutes."]}}